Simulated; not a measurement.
{"title": "Cl* + H* → HCl(g), at the two atoms of one dimer (Ge–Cl and Ge–H) on Ge(001)-2×1, strained by −1.5% in its plane", "sort": "recombinative desorption", "process": "epitaxy on Ge from the vapour, or its doping, pretreatment or contamination", "equation": "Cl* + H* → HCl(g)", "surface": "Ge(001)-2×1, strained by −1.5% in its plane: rows of dimers, eight to a cell. It is clean but for the reacting site. The site is the two atoms of one dimer (Ge and Ge), of which the first bears Cl and the second H. In the equation, * marks a group on the surface.", "series": [{"series": "recombinative desorption, as the strain changes (reaction: Cl* + H* → HCl(g); crystal: Ge; face: (001)-2×1; cover of the other sites: none; at the two atoms of one dimer (Ge–Cl and Ge–H))", "what_changes": "the strain", "here": "strained by −1.5% in its plane"}, {"series": "recombinative desorption, as the crystal changes (reaction: Cl* + H* → HCl(g); face: (001)-2×1; cover of the other sites: none; site: the two atoms of one dimer; strain: strained by −1.5% in its plane)", "what_changes": "the crystal", "here": "Ge, at the two atoms of one dimer (Ge–Cl and Ge–H)"}, {"series": "recombinative desorption, as the reaction changes (crystal: Ge; face: (001)-2×1; cover of the other sites: none; site: the two atoms of one dimer; strain: strained by −1.5% in its plane)", "what_changes": "the reaction", "here": "Cl* + H* → HCl(g), at the two atoms of one dimer (Ge–Cl and Ge–H)"}, {"series": "recombinative desorption, as the cover of the other sites changes (reaction: Cl* + H* → HCl(g); crystal: Ge; face: (001)-2×1; strain: strained by −1.5% in its plane; at the two atoms of one dimer (Ge–Cl and Ge–H))", "what_changes": "the cover of the other sites", "here": "none"}, {"series": "recombinative desorption, as the site changes (reaction: Cl* + H* → HCl(g); crystal: Ge; face: (001)-2×1; cover of the other sites: none; strain: strained by −1.5% in its plane)", "what_changes": "the site", "here": "at the two atoms of one dimer (Ge–Cl and Ge–H)"}], "method": {"slab": "The slab has 7 atomic layers, and was built, before its strain, at the bulk's r²SCAN+rVV10 lattice constants. Its lowest two layers are held, as is the underside's ending of H. The top's reconstruction and cover were chosen, and weren't tested against others. For this record DFT relaxed all but the 64 held atoms of the slab's 146 (Ge₁₁₂H₃₃Cl), in a periodic cell of 15.76 by 15.76 Å at 90° (2.48 nm²) that is 25 Å high.", "dft": "Plane-wave PAW DFT in our DFT code, with a cutoff of 510 eV (around which the plane waves fade out), the single k-point (0.25, 0.25), Gaussian smearing of 0.02 eV and a dipole correction. Each gas is one molecule in a box, at the same cutoff. Structures were converged on r²SCAN+rVV10's own forces, to 0.03 eV/Å unless a doubt says otherwise, by our optimiser, in which a learned potential only chooses the next point. Each energy is then a single point with a search for lower electronic states, magnetic ones included. The values in HSE06-D3(BJ), rev-vdW-DF2 and RPBE are such single points on r²SCAN+rVV10's structures, and not those methods' own minima or saddles. RPBE has no dispersion term, so can put a state that dispersion binds, as it does a large adsorbed molecule, far too high.", "search": "Paths were searched with the potential PET-MAD (PET-MAD-S 1.6, learned from r²SCAN without spin), with D3(BJ) added. From 3 choices of reacting atoms it relaxed 189 poses with the bonds half made, tried to climb from 3 of them to saddles, and drove the bonds from 20 other starts, and found 23 paths, repeats included. A first search's saddle tilted like both neighbouring dimers, and lay higher, so this path is from a second, with the bare dimers tilted the other way. One of the lowest paths was then tried in DFT. Each saddle has a negative curvature in DFT, and was followed down on both sides. A lower path, or another reaction altogether, may exist.", "zero_point_terms": "They are harmonic, from the vibrations of 8 atoms at and around the reacting bonds, with all the others held. Each is for r²SCAN+rVV10's own states, and needn't suit a method whose value is between others."}, "known_errors": ["This sort of step missed our check against measurements. Against 6 measured barriers to the desorption of H₂ from Si, Ge and diamond, and of HCl and HBr from Ge, with zero-point terms added and the lowest of our mechanisms for each, r²SCAN+rVV10 was off by 0.33 eV on average (15% of their mean size), and too high in 4. On the same structures the error was 0.34 eV (15%) in HSE06-D3(BJ), 0.43 eV (19%) in rev-vdW-DF2, 0.49 eV (21%) in RPBE. Of 8 differences over 0.3 eV between those cases, r²SCAN+rVV10 had the right sign in 8, and was off by 0.63 eV (39%) on average. Most of the references rest on desorption peaks with an assumed prefactor, and are uncertain by about 15%. The largest misses, on diamond, are each for one mechanism. ", "In 94 random steps of this kind, a second search with two to four times the tries found a path more than 0.1 eV lower, or one with no barrier, in 6, where barriers averaged 1.0 eV. Six slower ones hadn't ended, and neither search can find a mechanism that wasn't among its routes.", "On our structures, mostly of non-metals, VASP's single points repeated 133 of r²SCAN+rVV10's barriers to 0.008 eV on average (1% of their mean size), and 159 reaction energies to 0.012 eV (1%). A finer k-mesh moved such values by under 0.01 eV on average (under 1%), and by 0.17 eV at most.", "Energies are electronic ones, extrapolated to no smearing, with no zero-point, thermal or entropy terms and no spin–orbit coupling. They hold for this slab and coverage, and the slab's size wasn't varied for this case."], "reacting_bonds": {"site_and_mechanism": "the two groups join and leave", "bonds_to_form": ["Cl146–H145"], "bonds_to_break": ["Ge12–H145"], "bonds_free_to_break_or_stay": ["Ge11–Cl146"]}, "outcome": "One saddle was found on the path. The path's largest rise is from the surface before the step to the products apart.", "values": [{"quantity": "barrier", "definition": "The energy of the saddle less that of the surface before the step.", "eV": {"r²SCAN+rVV10": 1.64, "HSE06-D3(BJ)": 1.64, "rev-vdW-DF2": 1.39, "RPBE": 1.42}, "agreement": "The slab's 3 methods with dispersion span 0.25 eV, or 15% of r²SCAN+rVV10's value.", "zero_point_term_to_add_eV": {"r²SCAN+rVV10": -0.07}}, {"quantity": "reverse barrier", "definition": "The energy of the saddle less that of the path's end.", "eV": {"r²SCAN+rVV10": 0.03, "HSE06-D3(BJ)": 0.08, "rev-vdW-DF2": 0.07, "RPBE": 0.12}, "agreement": "The slab's 3 methods with dispersion span 0.05 eV.", "zero_point_term_to_add_eV": {"r²SCAN+rVV10": -0.05}}, {"quantity": "largest rise", "definition": "Each method's own largest rise from one state to a later one, between the reactants and the products, among the states that it calculated. In r²SCAN+rVV10 it's from the surface before the step to the products apart.", "eV": {"r²SCAN+rVV10": 1.93, "HSE06-D3(BJ)": 1.89, "rev-vdW-DF2": 1.56, "RPBE": 1.42}, "agreement": "The slab's 3 methods with dispersion span 0.37 eV, or 19% of r²SCAN+rVV10's value.", "zero_point_term_to_add_eV": {"r²SCAN+rVV10": -0.06}}, {"quantity": "reaction energy", "definition": "The energy of the products apart less that of the surface before the step. It's negative where the step releases energy. The surface after is the lowest of 3 relaxed forms.", "eV": {"r²SCAN+rVV10": 1.93, "HSE06-D3(BJ)": 1.89, "rev-vdW-DF2": 1.56, "RPBE": 1.25}, "agreement": "The slab's 3 methods with dispersion agree on the sign, and span 0.37 eV, or 19% of r²SCAN+rVV10's value. RPBE, without dispersion, has the same sign as r²SCAN+rVV10.", "zero_point_term_to_add_eV": {"r²SCAN+rVV10": -0.06}}, {"quantity": "reaction energy before anything leaves", "definition": "The energy of the path's end less that of the surface before the step.", "eV": {"r²SCAN+rVV10": 1.61, "HSE06-D3(BJ)": 1.56, "rev-vdW-DF2": 1.32, "RPBE": 1.3}, "agreement": "The slab's 3 methods with dispersion agree on the sign, and span 0.29 eV, or 18% of r²SCAN+rVV10's value. RPBE, without dispersion, has the same sign as r²SCAN+rVV10.", "zero_point_term_to_add_eV": {"r²SCAN+rVV10": -0.02}}, {"quantity": "desorption energy of what leaves", "definition": "The energy of the products apart less that of the path's end. It includes the surface's relaxation afterwards, and no barrier to it was searched for.", "eV": {"r²SCAN+rVV10": 0.32, "HSE06-D3(BJ)": 0.33, "rev-vdW-DF2": 0.25, "RPBE": -0.05}, "agreement": "The slab's 3 methods with dispersion agree on the sign, and span 0.08 eV, or 25% of r²SCAN+rVV10's value. RPBE, without dispersion, has the opposite sign to r²SCAN+rVV10.", "zero_point_term_to_add_eV": {"r²SCAN+rVV10": -0.03}}], "rate_constants": {"about": "log₁₀ of rates in s⁻¹ over one saddle at one site, by harmonic transition-state theory. Each takes its method's energies, and r²SCAN+rVV10's quantum vibrations of the atoms that the zero-point terms cover, with those under 50 cm⁻¹ raised to that. The spread is that of the methods with dispersion. It isn't the whole error, since tunnelling, other paths, anharmonic motion and the other atoms' entropy are left out. None is given where a barrier is too low for the theory, or from a molecule that the method binds by under 3kT. They haven't been checked against measurements, and aren't rates of growth or etching.", "tables": [{"of": "From the surface before the step over the saddle. The products lie above this saddle, so the whole step can be far slower.", "rates": [{"celsius": 300, "log10_per_second": {"r²SCAN+rVV10": -0.8, "HSE06-D3(BJ)": -0.8, "rev-vdW-DF2": 1.4, "RPBE": 1.1}, "spread_in_decades": 2.2}, {"celsius": 400, "log10_per_second": {"r²SCAN+rVV10": 1.2, "HSE06-D3(BJ)": 1.2, "rev-vdW-DF2": 3.1, "RPBE": 2.9}, "spread_in_decades": 1.9}, {"celsius": 500, "log10_per_second": {"r²SCAN+rVV10": 2.8, "HSE06-D3(BJ)": 2.8, "rev-vdW-DF2": 4.4, "RPBE": 4.2}, "spread_in_decades": 1.6}]}, {"of": "Backwards from the path's end over the saddle. The molecule can desorb instead, so this doesn't rank gases by how readily they react.", "rates": [{"celsius": 300, "log10_per_second": {"r²SCAN+rVV10": null, "HSE06-D3(BJ)": 11.4, "rev-vdW-DF2": null, "RPBE": null}}, {"celsius": 400, "log10_per_second": {"r²SCAN+rVV10": null, "HSE06-D3(BJ)": 11.5, "rev-vdW-DF2": null, "RPBE": null}}, {"celsius": 500, "log10_per_second": {"r²SCAN+rVV10": null, "HSE06-D3(BJ)": 11.5, "rev-vdW-DF2": null, "RPBE": null}}]}]}, "states": {"about": "All of these are r²SCAN+rVV10's, unless a key names another method. An atom's number is its place in the cell, and a bonded neighbour is any atom within about 1.3 times the sum of the covalent radii, which at a saddle can be a mere contact. Energies count from the surface before the step, with any arriving gas far away. An imaginary wavenumber is from DFT's curvature along a direction that the optimiser's model gave, so its size is a lower limit. Stiff vibrations are the harmonic ones above 1300 cm⁻¹, of the atoms around the reacting bonds alone. Bader's charges are left out where their basins were doubtful, and on a slab with covalent bonds between like atoms, where their signs can mislead. Löwdin's are on another scale, and are too positive by the electrons that their orbitals miss, as their mean shows. A slab's gap and edges are those of the whole thin slab at its k-points, surface states and underside included, so they aren't the material's own. Those points omit Γ, so they can overstate even the slab's gap, and serve only to compare states. Where a molecule has no bound empty level, its LUMO is a state of its box. The dipole is the whole cell's, and is positive where its positive end is on top.", "in_order": [{"state": "the surface before the step", "is": "a minimum", "energy_eV": 0.0, "lengths_Å": {"Cl146–H145": 3.83, "Ge12–H145": 1.53, "Ge11–Cl146": 2.19}, "stiff_vibrations_per_cm": [2070], "bonded_neighbours_Å": {"Ge11": "Cl146 2.19, Ge27 2.45, Ge23 2.45, Ge12 2.50", "Ge12": "H145 1.53, Ge24 2.44, Ge28 2.44, Ge11 2.50", "H145": "Ge12 1.53", "Cl146": "Ge11 2.19"}, "loewdin_charges_e": {"Ge11": 0.3, "Ge12": 0.11, "H145": -0.01, "Cl146": -0.27, "mean of all atoms": 0.03}, "gap_eV": {"r²SCAN+rVV10": 0.82, "HSE06-D3(BJ)": 1.19}, "band_edges_from_the_vacuum_eV": {"r²SCAN+rVV10": {"highest_filled": -5.24, "lowest_empty": -4.42}, "HSE06-D3(BJ)": {"highest_filled": -5.35, "lowest_empty": -4.17}}, "dipole_e_Å": -0.27}, {"state": "the path's start", "is": "a minimum", "energy_eV": 0.0, "lengths_Å": {"Cl146–H145": 3.83, "Ge12–H145": 1.53, "Ge11–Cl146": 2.19}}, {"state": "the saddle", "is": "a saddle", "energy_eV": 1.64, "lengths_Å": {"Cl146–H145": 1.43, "Ge12–H145": 2.03, "Ge11–Cl146": 2.61}, "angles_deg": {"Ge12–H145–Cl146": 142, "Ge11–Cl146–H145": 72}, "imaginary_wavenumber_per_cm": 158, "bonded_neighbours_Å": {"Ge11": "Ge27 2.43, Ge23 2.43, Ge12 2.53, Cl146 2.61", "Ge12": "Ge28 2.48, Ge24 2.48, Ge11 2.53", "H145": "Cl146 1.43", "Cl146": "H145 1.43, Ge11 2.61"}, "loewdin_charges_e": {"Ge11": 0.23, "Ge12": -0.13, "H145": 0.19, "Cl146": -0.12, "mean of all atoms": 0.03}, "gap_eV": {"r²SCAN+rVV10": 0.83, "HSE06-D3(BJ)": 1.19}, "dipole_e_Å": -0.11}, {"state": "the path's end", "is": "a minimum", "energy_eV": 1.61, "lengths_Å": {"Cl146–H145": 1.3, "Ge12–H145": 2.64, "Ge11–Cl146": 2.84}, "stiff_vibrations_per_cm": [2590], "bonded_neighbours_Å": {"Ge11": "Ge27 2.43, Ge23 2.43, Ge12 2.54", "Ge12": "Ge24 2.50, Ge28 2.50, Ge11 2.54", "H145": "Cl146 1.30", "Cl146": "H145 1.30"}, "loewdin_charges_e": {"Ge11": 0.21, "Ge12": -0.16, "H145": 0.26, "Cl146": -0.08, "mean of all atoms": 0.03}, "gap_eV": {"r²SCAN+rVV10": 0.82, "HSE06-D3(BJ)": 1.18}, "dipole_e_Å": 0.01}, {"state": "the surface after the step", "is": "a minimum", "bonded_neighbours_Å": {"Ge11": "Ge27 2.43, Ge23 2.43, Ge12 2.52", "Ge12": "Ge28 2.51, Ge24 2.51, Ge11 2.52"}, "loewdin_charges_e": {"Ge11": 0.21, "Ge12": -0.09, "mean of all atoms": 0.03}, "gap_eV": {"r²SCAN+rVV10": 0.79, "HSE06-D3(BJ)": 1.15}, "band_edges_from_the_vacuum_eV": {"r²SCAN+rVV10": {"highest_filled": -5.12, "lowest_empty": -4.32}, "HSE06-D3(BJ)": {"highest_filled": -5.21, "lowest_empty": -4.06}}, "dipole_e_Å": -0.1}, {"state": "the leaving gas", "is": "a molecule of HCl", "lengths_Å": {"Cl146–H145": 1.28}, "stiff_vibrations_per_cm": [2972], "bonded_neighbours_Å": {"H145": "Cl146 1.28", "Cl146": "H145 1.28"}, "loewdin_charges_e": {"H145": 0.28, "Cl146": -0.19, "mean of all atoms": 0.05}, "homo_lumo_gap_eV": {"r²SCAN+rVV10": 7.77, "HSE06-D3(BJ)": 8.29}}]}, "structures": {"about": "Positions in Å of the reacting groups and the atoms that hold them, with the vacuum along +z. The slab is periodic in its plane, so two bonded atoms may be printed a cell apart. The minima and saddles are r²SCAN+rVV10's.", "the path's start": "Ge11 8.53 7.88 15.33; Ge12 11.02 7.88 15.44; Ge23 7.97 5.78 14.20; Ge24 11.74 5.93 14.15; Ge27 7.97 9.98 14.20; Ge28 11.74 9.83 14.15; H145 11.58 7.88 16.87; Cl146 7.79 7.88 17.39", "the saddle": "Ge11 8.72 7.88 15.08; Ge12 11.18 7.88 15.70; Ge23 7.95 5.75 14.20; Ge24 11.75 6.00 14.19; Ge27 7.95 10.01 14.20; Ge28 11.75 9.76 14.19; H145 9.95 7.88 17.32; Cl146 8.57 7.88 17.68", "the path's end": "Ge11 8.79 7.88 15.05; Ge12 11.21 7.88 15.82; Ge23 7.96 5.76 14.20; Ge24 11.74 6.04 14.21; Ge27 7.95 10.00 14.20; Ge28 11.74 9.73 14.21; H145 9.45 7.88 17.77; Cl146 8.14 7.88 17.81"}, "run_times": ["relaxations with the learned potential PET-MAD and D3(BJ) (146 atoms): 22 s on 8 vCPUs (AMD EPYC).", "r²SCAN+rVV10 relaxation in our DFT code, with the learned potential PET-MAD choosing the steps, 8 runs (144 to 146 atoms): 97 to 375 s each on 16 vCPUs (AMD EPYC, Intel Xeon, Intel Xeon 6975P-C).", "r²SCAN+rVV10 single point in our DFT code, with a search for lower electronic states, 16 runs (144 to 146 atoms): 199 to 1,759 s each on 16 vCPUs (AMD EPYC, AMD EPYC 9755, Intel Xeon).", "search for the step's paths with the learned potential PET-MAD and D3(BJ), 2 runs (146 atoms): 2,748 to 2,794 s each on 16 vCPUs (AMD EPYC).", "r²SCAN+rVV10 search for saddles and their ends in our DFT code, with the learned potential PET-MAD choosing the steps, 2 runs (146 atoms): 2,606 to 2,839 s each on 16 vCPUs (Intel Xeon).", "r²SCAN+rVV10 relaxation of a molecule in our DFT code, with the learned potential PET-MAD choosing the steps, 2 runs (2 atoms): 21 to 33 s each on 8 vCPUs (AMD EPYC 9755, Intel Xeon).", "r²SCAN+rVV10 single point of a molecule in our DFT code, with a search for lower electronic states, 2 runs (2 atoms): 24 s each on 8 vCPUs (AMD EPYC 9755, Intel Xeon).", "rev-vdW-DF2 single point of a molecule in our DFT code, with a search for lower electronic states, 2 runs (2 atoms): 17 to 22 s each on 8 vCPUs (AMD EPYC 9755, Intel Xeon).", "RPBE single point of a molecule in our DFT code, with a search for lower electronic states, 2 runs (2 atoms): 8 to 18 s each on 8 vCPUs (AMD EPYC 9755, Intel Xeon).", "HSE06-D3(BJ) single point of a molecule in our DFT code, with a search for lower electronic states, 2 runs (2 atoms): 16 to 27 s each on 8 vCPUs (AMD EPYC 9755, Intel Xeon).", "rev-vdW-DF2 single point in our DFT code, with a search for lower electronic states, 2 runs (146 atoms): 205 to 242 s each on 16 vCPUs (Intel Xeon).", "RPBE single point in our DFT code, with a search for lower electronic states, 2 runs (146 atoms): 226 to 303 s each on 16 vCPUs (Intel Xeon, Intel Xeon 6975P-C).", "a run of our DFT code that needed more memory, 2 runs (144 to 146 atoms): 589 to 1,035 s each on 16 vCPUs (AMD EPYC, Intel Xeon).", "HSE06-D3(BJ) single point in our DFT code, with a search for lower electronic states (146 atoms): 1,243 s on 32 vCPUs (AMD EPYC).", "rev-vdW-DF2 single points on 3 structures in our DFT code, with a search for lower electronic states, 2 runs (146 atoms): 784 to 1,678 s each on 16 vCPUs (AMD EPYC, Intel Xeon).", "RPBE single points on 3 structures in our DFT code, with a search for lower electronic states, 2 runs (146 atoms): 498 to 1,424 s each on 16 vCPUs (AMD EPYC, Intel Xeon).", "HSE06-D3(BJ) single points on 3 structures in our DFT code, with a search for lower electronic states (146 atoms): 5,059 s on 32 vCPUs (AMD EPYC 9755).", "r²SCAN+rVV10 force constants by finite differences in our DFT code, 8 runs (144 to 146 atoms): 1,345 to 3,040 s each on 16 vCPUs (AMD EPYC, AMD EPYC 9755, Intel Xeon).", "r²SCAN+rVV10 force constants by finite differences in our DFT code, 2 runs (2 atoms): 47 to 49 s each on 8 vCPUs (AMD EPYC 9755, Intel Xeon).", "HSE06-D3(BJ) single point in our DFT code, with a search for lower electronic states (146 atoms): 37 s on one H100.", "HSE06-D3(BJ) single points on 3 structures in our DFT code, with a search for lower electronic states (146 atoms): 103 s on one H100."]}